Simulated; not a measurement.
{"formula": "K3Ce3CrS8", "space_group": "R-3m", "property": "magnetic ground state among collinear orders", "method": {"name": "r²SCAN+rVV10", "program": "dft", "known_error": "On compounds of Ce, Yb and the actinides in our tests, it told rightly whether a magnet has a net moment or is an antiferromagnet in 29 of 41, and gave moments to 30 of 43 that have no magnetic order. Its competing phases and elements may have used any of our builds. Put on one zero, their energies agreed within 0.13 meV per atom in nine of ten, but about one magnetic run in fifty ended in another state."}, "notes": ["The moments are spins alone, and a site's is that within a sphere whose radius is about 0.4 of its atom's shortest bond.", "A label such as S2 counts that element's sites, in the structure's order.", "The polarisation is averaged over about 0.1 eV.", "r²SCAN leaves the 4f electron of trivalent Ce at the Fermi level, which can make an insulator a metal. A partly filled 4f shell has several states in r²SCAN, and a calculation can end in one that is up to 0.1 eV per atom above the lowest.", "Without a U, r²SCAN+rVV10 can turn an insulating sulfide or selenide with moments into a metal, as r²SCAN did GaV₄S₈ in our tests, though most such metals had no gap in HSE06 either.", "r²SCAN+rVV10 can give a metal moments that are too large, or that the real one lacks, and can choose the wrong order.", "The moment on Ce is the spin alone, without the orbital moment, which opposes the spin and is usually larger."], "caution": "Some of these results are doubtful; see the notes after them.", "values": {"magnetic_order": "ferromagnetic", "kind_of_order_is_decided_in_this_method": false, "net_moment_μB_per_formula_unit": 5.0, "magnetisation_T": 0.14, "site_moments_μB": {"Ce": 0.72, "Cr": 2.87, "S2": -0.05}, "spin_polarisation_at_fermi_level_percent": 100, "whole_band_gap_of_the_insulating_spin_eV": 2.58, "list_of_orders": [{"order": "spins opposed in none of the Ce–Ce pairs at 4.02 Å, all at 7.73 Å and none of the Ce–Cr pairs at 4.02 Å", "energy_meV_per_magnetic_atom": 0.0}, {"order": "parallel spins", "energy_meV_per_magnetic_atom": 0}, {"order": "spins opposed in 2/3 of the Ce–Ce pairs at 4.02 Å, 2/3 at 7.73 Å and 1/3 of the Ce–Cr pairs at 4.02 Å", "energy_meV_per_magnetic_atom": 5.5}, {"order": "Ce opposed to Cr (spins opposed in none of the Ce–Ce pairs at 4.02 Å, none at 7.73 Å and all of the Ce–Cr pairs at 4.02 Å)", "energy_meV_per_magnetic_atom": 6.6}]}, "structure": {"cell": {"a": 8.037, "c": 22.111}, "sites": [["K", "9d", 0.5, 0, 0.5], ["Ce", "9e", 0.5, 0, 0], ["Cr", "3a", 0, 0, 0], ["S", "6c", 0, 0, 0.2628], ["S", "18h", 0.151, 0.849, 0.063]], "relaxed_in": "r²SCAN+rVV10", "starting_structure": "a calculated one from the Alexandria database"}, "ground_state": {"method": "r²SCAN+rVV10", "program": "dft", "energy_above_hull_meV_per_atom": 68}, "notes_on_the_results": {"notes": ["By their coarse meshes of k-points, the list's energies can be several meV off.", "The magnetic order is undecided, since the lowest states are too close to rank with confidence. One of them has opposed spins and no net moment, and the values are for another.", "This is the lowest state found from 11 collinear starts. The list's distances and energies, per Ce or Cr atom, are from rougher runs with fewer k-points, on the structure relaxed from parallel spins. With the full k-points, and relaxed only where that promised a gain, the best other state lies within 0.1 meV per Ce or Cr atom of it. The list leaves out further states, from +6.6 up.", "The ground state's Fermi level lies about 0.1 eV above a gap of about 1.0 eV, with 2 electrons between them for every 15 atoms, and less than 0.1 eV below a gap of about 0.6 eV, with 1 hole between them for every 15 atoms. It is a half-metal, with its gap in the minority spin."]}}